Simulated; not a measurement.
{"formula": "RuPtGaAl", "space_group": "Pmmm", "property": "orbital make-up of the electronic states", "method": {"name": "r²SCAN, with Löwdin's projections of the states", "program": "our DFT code", "known_error": "In our tests on 61 crystals, our DFT code and VASP agreed within 0.05 eV on a centre and 1 point on a share nine times in ten, but another choice of orbitals often changes a share by 10 to 60% of itself, and typically moves a centre by 0.1 eV, or by 0.3 for an early metal's d and 0.7 for a metal's p."}, "notes": ["Our DFT code projects the states on free atoms' orbitals, made orthogonal by Löwdin's method, and our own script averages over energy, so counts and shares are approximate.", "A shell's centre is the mean energy of the middle 80% of its filled states, over all its element's atoms, and its marks are the means around their 10% and 90% points. Its count includes its share of the bonds, so a formally empty shell has one too.", "Energies are from the Fermi level, and states are counted down to −12 eV, or −17 for Ga 4s, Ga 4p and Al 3p. A shell may have gaps between its marks, so its centre is a mean and needn't be a level. Weight in a distant band can pull a mark far out, and the centre too.", "Densities of states are of both spins, and are converged to about 5%, except beside narrow peaks and in dips. Those at the Fermi level are averaged over about 0.1 eV, so beside a steep edge they take in its tail.", "The rest of the states lies in shells that aren't named, such as most elements' outer s, or in no orbital, as between the atoms. Most metals' empty p shells aren't projected on, so their neighbours' counts and shares take in part of that weight.", "These states are calculated without spin–orbit coupling, which would split Pt 5d."], "values": {"filled_shells": {"Ru 4d": {"electrons_per_atom": 7.6, "centre_eV": -2.85, "lower_mark_eV": -5.9, "upper_mark_eV": -1.3}, "Pt 5d": {"electrons_per_atom": 9.0, "centre_eV": -4.65, "lower_mark_eV": -6.9, "upper_mark_eV": -2.3}, "Ga 4s": {"electrons_per_atom": 1.0, "centre_eV": -8.61, "lower_mark_eV": -10.8, "upper_mark_eV": -4.7}, "Ga 4p": {"electrons_per_atom": 2.2, "centre_eV": -5.11, "lower_mark_eV": -8.9, "upper_mark_eV": -1.9}, "Al 3p": {"electrons_per_atom": 2.0, "centre_eV": -5.18, "lower_mark_eV": -9.4, "upper_mark_eV": -1.8}}, "states_at_the_fermi_level_per_eV_per_atom": 0.18, "mean_states_per_eV_per_atom_in_ranges_from_the_fermi_level": {"−1.5 to 0 eV": 0.27, "−0.3 to 0 eV": 0.16, "0 to 0.3 eV": 0.26, "0 to 1.5 eV": 0.44}, "shares_at_the_fermi_level_percent": {"Ru 4d": 47, "Ga 4p": 13, "Pt 5d": 13, "Al 3p": 13, "Ga 4s": 2, "the rest": 11}, "states_at_the_fermi_level_per_eV_per_atom_of_its_element": {"Ru 4d": 0.34, "Pt 5d": 0.096, "Ga 4s": 0.012, "Ga 4p": 0.096, "Al 3p": 0.093}}, "structure": {"cell": {"a": 3.15, "b": 4.16, "c": 4.207}, "sites": [["Ru", "1a", 0, 0, 0], ["Pt", "1g", 0, 0.5, 0.5], ["Ga", "1f", 0.5, 0.5, 0], ["Al", "1d", 0.5, 0, 0.5]], "relaxed_in": "r²SCAN", "starting_structure": "a calculated one from the Alexandria database"}, "ground_state": {"method": "r²SCAN", "program": "our DFT code", "energy_above_hull_meV_per_atom": 17, "magnetic_order": "none"}, "notes_on_the_results": {"notes": ["Within 1.5 eV of the Fermi level the density of states, per eV and atom and averaged over about 0.1 eV, is highest (0.87) at the lower end of that range. Within 1.5 eV of the Fermi level it is lowest (0.15) at −0.30 eV."]}, "run_times": {"this_property": ["Our DFT code, r²SCAN single point with density of states (4 atoms, 891 k-points, 5,376-point k-mesh for the density of states): 29 s on 4 vCPUs (AMD EPYC)."]}}